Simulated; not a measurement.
{"formula": "Sr3MgTa2O9", "space_group": "P-3m1", "property": "electric field gradients and quadrupole couplings", "method": {"name": "r²SCAN", "program": "dft", "known_error": "In our tests on 74 crystals, 83 quadrupole couplings of various elements lay typically 10% from the measured ones, and within 25% four times in five, though small ones can be far off."}, "notes": ["The gradients are for atoms at rest. Vzz is the tensor's principal value of largest size. A coupling is the size of eQVzz/h, for the isotope's tabulated quadrupole moment Q (Stone, IAEA, INDC(NDS)-0833, 2021). A site's number counts its element's sites in the structure's order.", "Spin–orbit coupling is left out, which can move the gradients at and beside Ta. In our tests it moved some heavy elements' by next to nothing, and Bi's in Bi₂Se₃ by over half.", "The remaining notes are on the crystal's structure and ground state.", "In a wide-gap oxide of Ti, V, Nb, Ta, Mo or W, the gap in r²SCAN is typically 0 to 15% below the measured edge of absorption, by our tests."], "structure": {"cell": {"a": 5.656, "c": 6.954}, "sites": [["Sr", "1a", 0, 0, 0], ["Sr", "2d", "1/3", "2/3", 0.3373], ["Mg", "1b", 0, 0, 0.5], ["Ta", "2d", "1/3", "2/3", 0.8208], ["O", "3e", 0.5, 0, 0], ["O", "6i", 0.1692, 0.8308, 0.6721]], "relaxed_in": "r²SCAN", "starting_structure": "a calculated one from the Materials Project"}, "values": {"sites": {"Sr1": {"Vzz_1e21_V_per_m2": -1.08, "asymmetry": 0.0, "isotope": "87Sr", "quadrupole_coupling_size_MHz": 7.93, "highest_NQR_line_MHz": 1.32}, "Sr2": {"Vzz_1e21_V_per_m2": 0.72, "asymmetry": 0.0, "isotope": "87Sr", "quadrupole_coupling_size_MHz": 5.34, "highest_NQR_line_MHz": 0.89}, "Mg": {"Vzz_1e21_V_per_m2": -0.145, "asymmetry": 0.0, "Vzz_axis": "along c", "isotope": "25Mg", "quadrupole_coupling_size_MHz": 0.695, "highest_NQR_line_MHz": 0.209}, "Ta": {"Vzz_1e21_V_per_m2": 3.1, "asymmetry": 0.0, "isotope": "181Ta", "quadrupole_coupling_size_MHz": 237, "highest_NQR_line_MHz": 50.9}, "O1": {"Vzz_1e21_V_per_m2": 1.33, "asymmetry": 0.04, "isotope": "17O", "quadrupole_coupling_size_MHz": 0.826, "highest_NQR_line_MHz": 0.248}, "O2": {"Vzz_1e21_V_per_m2": -1.19, "asymmetry": 0.16, "isotope": "17O", "quadrupole_coupling_size_MHz": 0.738, "highest_NQR_line_MHz": 0.22}}}, "ground_state": {"method": "r²SCAN", "program": "dft", "energy_above_hull_meV_per_atom": 0, "magnetic_order": "none"}, "run_times": {"this_property": ["r²SCAN single point with electric field gradients (15 atoms, 243 k-points): 8 s on 4 vCPUs (AMD EPYC)."]}}